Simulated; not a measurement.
{"formula": "Ba2H3Br", "space_group": "P-3m1", "property": "core-level shift in X-ray photoemission", "of": {"line": "Br 3d", "reference": "BiOBr, in space group 129"}, "method": {"name": "r²SCAN without spin–orbit coupling, with a core electron taken out of one atom in a supercell of 48 atoms, and the valence electrons relaxed (ΔSCF). Our own script subtracts the reference crystal's result", "program": "VASP 6.6.1, with our DFT code and pydefect 0.10.1 for a charged supercell's images", "known_error": "Our only tests on halogens were five lines of Cl, Br and I in semiconductors without moments, whose shifts lay from 0.3 eV below rough measured ones to 1.7 above them."}, "notes": ["The hole leaves the supercell charged. The screening part includes a correction of +0.43 eV for its periodic images, with the electrons' permittivity of 3.7 to 4.1 that our DFT code gives in r²SCAN.", "Counted from the valence band's top, as the known error's measurements of such crystals are too, a shift tells as much of that top as of the atom's charge. Counted from the Fermi level, as most spectra are, the line would lie higher by up to that top's real distance from the conduction band. The top is r²SCAN's, whose error differs between kinds of state, so a small shift between two crystals with unlike tops may be the functional's.", "The reference is counted from its valence band's top, so the shift is higher than it would be from its Fermi level, by up to its gap. The reference's hole is corrected for its periodic images, and that is subtracted with it.", "A positive shift is a higher binding energy than the reference's. The initial-state part is from the level's depth in the ground state, and the screening part is positive where the hole is screened less well than in the reference. Satellites, vibrations and surfaces are left out.", "The level's depth is from the crystal's own cell, and the screening part from two runs of the supercell with the same settings, with the hole and without. There the hole's atom is a species of its own, and the others may have softer PAW files.", "The reference was calculated at its measured structure.", "The remaining notes are on the crystal's structure and ground state.", "The gap in r²SCAN is typically 20 to 30% too narrow, by our tests."], "structure": {"cell": {"a": 4.457, "c": 7.623}, "sites": [["Ba", "2d", "1/3", "2/3", 0.1967], ["H", "1a", 0, 0, 0], ["H", "2d", "1/3", "2/3", 0.8481], ["Br", "1b", 0, 0, 0.5]], "relaxed_in": "r²SCAN", "starting_structure": "a measured one from the Crystallography Open Database"}, "values": {"binding_energy_from_the_valence_band_top_eV": 69.26, "binding_energy_shift_eV": 2.96, "initial_state_part_eV": 2.35, "screening_part_eV": 0.6, "counted_from": "the valence band's top", "reference_counted_from": "the valence band's top"}, "ground_state": {"method": "r²SCAN", "program": "our DFT code", "energy_above_hull_meV_per_atom": 0, "magnetic_order": "none"}, "notes_on_the_results": {"notes": ["The binding energy is that of Br 3d5/2, on a scale that puts BiOBr at 66.3 eV, which we worked out from the spectra of Bhachu et al., 2016. That value is good only to about half an eV."]}, "run_times": {"this_property": ["Our DFT code, r²SCAN DFPT permittivity and Born charges with their ground state (6 atoms, 196 k-points, further k-points of its own for the field's response): 13 s on 16 vCPUs (AMD EPYC).", "Our DFT code, r²SCAN DFPT permittivity and Born charges with their ground state (6 atoms, 144 k-points, further k-points of its own for the field's response): 27 s on 4 vCPUs (Intel Xeon Platinum 8259CL).", "pydefect, image-charge correction, 2 runs: 1 to 2 s each on 4 vCPUs (AMD EPYC).", "Its runs, timed or not, include those on its reference."]}}